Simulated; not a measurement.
{"formula": "Cs2MgMnBr6", "space_group": "R-3m", "property": "electric field gradients and quadrupole couplings", "method": {"name": "r²SCAN+U+rVV10 (U = 1.7 eV on Mn)", "program": "dft", "known_error": "In our tests on 74 crystals, none a known magnet or with a U, 83 quadrupole couplings lay typically 10% from the measured ones, but small ones can be far off, and in four salts with nearly degenerate d orbitals Fe's Mössbauer splittings were mostly 1.6 to 3 times too large."}, "notes": ["The gradients are for atoms at rest. Vzz is the tensor's principal value of largest size. A coupling is the size of eQVzz/h, for the isotope's tabulated quadrupole moment Q (Stone, IAEA, INDC(NDS)-0833, 2021). A site's number counts its element's sites in the structure's order.", "The gradients are those of the magnetic state, whose order, uneven filling of the orbitals or slight distortion can give a site a gradient or an asymmetry that the structure's symmetry forbids. Where it makes a site's atoms differ, the largest is given. An NQR line leaves out the hyperfine field of that order, which would split it.", "The remaining notes are on the crystal's structure and ground state.", "In our tests on five chlorides and bromides, the gap in r²SCAN with a U was up to 1.5 eV too narrow.", "r²SCAN+U+rVV10 can choose the wrong magnetic order, or give one to a crystal that really has none."], "values": {"sites": {"Cs1": {"Vzz_1e21_V_per_m2": 2.02, "asymmetry": 0.0, "isotope": "133Cs", "quadrupole_coupling_size_MHz": 0.167, "highest_NQR_line_MHz": 0.036}, "Cs2": {"Vzz_1e21_V_per_m2": 1.04, "asymmetry": 0.0, "isotope": "133Cs", "quadrupole_coupling_size_MHz": 0.086, "highest_NQR_line_MHz": 0.019}, "Mg": {"Vzz_1e21_V_per_m2": -0.037, "asymmetry": 0.07, "isotope": "25Mg", "quadrupole_coupling_size_MHz": 0.176, "highest_NQR_line_MHz": 0.053}, "Mn1": {"Vzz_1e21_V_per_m2": 0.008, "asymmetry": 0.01, "isotope": "55Mn", "quadrupole_coupling_size_MHz": 0.064, "highest_NQR_line_MHz": 0.019}, "Mn2": {"Vzz_1e21_V_per_m2": -0.5, "asymmetry": 0.0, "isotope": "55Mn", "quadrupole_coupling_size_MHz": 3.97, "highest_NQR_line_MHz": 1.19}, "Br1": {"Vzz_1e21_V_per_m2": -11.5, "asymmetry": 0.42, "Vzz_axis": "at right angles to c", "isotope": "79Br", "quadrupole_coupling_size_MHz": 85.9, "highest_NQR_line_MHz": 44.2}, "Br2": {"Vzz_1e21_V_per_m2": 20.4, "asymmetry": 0.0, "Vzz_axis": "along its bonds to Mg and Mn", "isotope": "79Br", "quadrupole_coupling_size_MHz": 152, "highest_NQR_line_MHz": 76.2}}}, "structure": {"cell": {"a": 7.584, "c": 37.869}, "sites": [["Cs", "6c", 0, 0, 0.1255], ["Cs", "6c", 0, 0, 0.2916], ["Mg", "6c", 0, 0, 0.4139], ["Mn", "3a", 0, 0, 0], ["Mn", "3b", 0, 0, 0.5], ["Br", "18h", 0.162, 0.838, 0.4569], ["Br", "18h", 0.1663, 0.8337, 0.041]], "relaxed_in": "r²SCAN+U+rVV10 (U = 1.7 eV on Mn)", "starting_structure": "a calculated one from the Alexandria database"}, "ground_state": {"method": "r²SCAN+U+rVV10", "program": "dft", "energy_above_hull_meV_per_atom": 13, "magnetic_order": "antiferromagnetic"}, "notes_on_the_results": {"notes": ["By Löwdin's projections, Br1's p orbital along the axis of Vzz holds 1.88 electrons, and the two across it 1.84 each on average; Br2's p orbital along the axis of Vzz holds 1.81 electrons, and the two across it 1.89 each on average. These counts move charge from anions to cations, so they compare only between sites with like neighbours, and to about 0.03 electron. In our tests an imbalance of under 0.2 electron followed the gradient poorly.", "The remaining notes are on the crystal's structure and ground state.", "The spins lie 7.6 Å or more apart and hardly couple, so they would be paramagnetic at all but the lowest temperatures."]}, "run_times": {"this_property": ["r²SCAN+U+rVV10 single point with electric field gradients (40 atoms, 32 k-points, spin-polarised): 50 s on 16 vCPUs (Intel Xeon).", "r²SCAN+U+rVV10 single point (40 atoms, 32 k-points, spin-polarised): 63 s on 16 vCPUs (AMD EPYC).", "Together these used 30 vCPU-minutes."]}}